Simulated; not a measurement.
{"formula": "Ca4Bi2O9", "space_group": "P-3c1", "property": "electric field gradients and quadrupole couplings", "method": {"name": "r²SCAN", "program": "dft", "known_error": "In our tests on 74 crystals, 83 quadrupole couplings of various elements lay typically 10% from the measured ones, and within 25% four times in five, though small ones can be far off."}, "notes": ["The gradients are for atoms at rest. Vzz is the tensor's principal value of largest size. A coupling is the size of eQVzz/h, for the isotope's tabulated quadrupole moment Q (Stone, IAEA, INDC(NDS)-0833, 2021, and for Bi arXiv:2503.19488). A site's number counts its element's sites in the structure's order. The gradients are calculated with harder PAW data than usual, which can change the gradients at elements other than Bi by about a tenth.", "Spin–orbit coupling is left out, which can move the gradients at and beside Bi. In our tests it moved some heavy elements' by next to nothing, and Bi's in Bi₂Se₃ by over half.", "The remaining notes are on the crystal's structure and ground state.", "The gap in r²SCAN is typically 20 to 30% too narrow, by our tests."], "structure": {"cell": {"a": 5.753, "c": 15.122}, "sites": [["Ca", "4d", "1/3", "2/3", 0.0227], ["Ca", "4d", "1/3", "2/3", 0.3075], ["Bi", "4c", 0, 0, 0.1451], ["O", "6f", 0.2689, 0, 0.25], ["O", "12g", 0.0387, 0.3432, 0.9125]], "relaxed_in": "r²SCAN", "starting_structure": "a calculated one from the Alexandria database"}, "values": {"sites": {"Ca1": {"Vzz_1e21_V_per_m2": 1.15, "asymmetry": 0.0, "isotope": "43Ca", "quadrupole_coupling_size_MHz": 1.14, "highest_NQR_line_MHz": 0.244}, "Ca2": {"Vzz_1e21_V_per_m2": 1.99, "asymmetry": 0.0, "isotope": "43Ca", "quadrupole_coupling_size_MHz": 1.96, "highest_NQR_line_MHz": 0.421}, "Bi": {"Vzz_1e21_V_per_m2": 13.5, "asymmetry": 0.0, "Vzz_axis": "along c", "isotope": "209Bi", "quadrupole_coupling_size_MHz": 138, "highest_NQR_line_MHz": 23.0}, "O1": {"Vzz_1e21_V_per_m2": -8.01, "asymmetry": 0.71, "isotope": "17O", "quadrupole_coupling_size_MHz": 4.96, "highest_NQR_line_MHz": 1.38}, "O2": {"Vzz_1e21_V_per_m2": 12.6, "asymmetry": 0.1, "isotope": "17O", "quadrupole_coupling_size_MHz": 7.79, "highest_NQR_line_MHz": 2.33}}}, "ground_state": {"method": "r²SCAN", "program": "dft", "energy_above_hull_meV_per_atom": 7, "magnetic_order": "none"}, "notes_on_the_results": {"notes": ["By Löwdin's projections, Bi's p orbital along the axis of Vzz holds 0.56 electrons, and the two across it 0.57 each on average. These counts move charge from anions to cations, so they compare only between sites with like neighbours, and to about 0.03 electron. In our tests an imbalance of under 0.2 electron followed the gradient poorly.", "The remaining notes are on the crystal's structure and ground state.", "The crystal lies 7 meV per atom above another structure of this formula, one built by analogy with a form of Ca₄Nb₂O₉, in space group P2_1/c."]}, "run_times": {"this_property": ["r²SCAN single point with electric field gradients (30 atoms, 144 k-points, 800 eV cutoff): 23 s on 16 vCPUs (Intel Xeon).", "r²SCAN single point (30 atoms, 144 k-points): 18 s on 16 vCPUs (AMD EPYC).", "Together these used 11 vCPU-minutes."]}}